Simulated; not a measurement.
{"formula": "Zr2AsTe", "space_group": "P6_3/mmc", "property": "relaxed structure and formation energy", "method": {"name": "r²SCAN", "program": "dft", "known_error": "On compounds other than oxides and halides in our tests, it missed measured formation enthalpies by 0.06 eV per atom and volumes by 1.6% on average. Its competing phases and elements may have used one too. Put on one zero, their energies agreed within 0.13 meV per atom in nine of ten, but about one magnetic run in fifty ended in another state."}, "notes": ["A learned potential took the relaxation's first steps, and DFT finished it. No distortion of lower symmetry was looked for, except any that an order of spins or orbitals brings, so the crystal may be unstable against one.", "The values with spin–orbit coupling rest on a further run, with no atom moved. All the others leave it out.", "The hull is built from a list of measured and predicted phases of these elements, in the same method. Most of those were relaxed by a learned potential and then loosely by DFT, which in a few left the potential's cell as it was.", "In our tests the cohesive energies of 22 transition metals missed by 0.4 eV per atom on average, and a compound carries its elements' errors in proportion.", "The states at the Fermi level are averaged over about 0.1 eV.", "Our list of phases has no other structure of this formula, so none was compared."], "structure": {"cell": {"a": 4.004, "c": 13.101}, "sites": [["Zr", "4f", "1/3", "2/3", 0.6003], ["As", "2a", 0, 0, 0], ["Te", "2c", "1/3", "2/3", 0.25]], "relaxed_in": "r²SCAN", "before_relaxation": {"source": "a guess, made by putting other elements into another crystal's structure, and relaxing or resizing it with learned potentials", "space_group": "P6_3/mmc", "cell": {"a": 4.001, "c": 13.131}, "sites": [["Zr", "4f", "1/3", "2/3", 0.6004], ["As", "2a", 0, 0, 0], ["Te", "2c", "1/3", "2/3", 0.25]]}}, "values": {"formation_energy_eV_per_atom": -1.193, "energy_above_hull_meV_per_atom": 0, "cohesive_energy_eV_per_atom": 5.32, "band_gap_eV": 0.0, "states_at_fermi_level_per_eV_per_atom": 0.42, "unenhanced_sommerfeld_coefficient_mJ_per_K2_per_mol_of_atoms": 0.98, "density_g_per_cm3": 7.03, "volume_Å3_per_atom": 22.73, "magnetic_order": "none", "formation_energy_with_spin_orbit_eV_per_atom": -1.189, "band_gap_with_spin_orbit_eV": 0.0, "states_at_fermi_level_with_spin_orbit_per_eV_per_atom": 0.42, "dimensions_of_bonding": 3, "is_polar": false, "nearest_neighbours_Å": {"Zr–As": 2.66, "Zr–Te": 3.03}, "neighbours": {"Zr": "3 As at 2.66 Å, 3 Te at 3.03 Å and 3 Zr at 3.50 Å [ZrAs₃Te₃ octahedron, angles 83 to 98°]", "As": "6 Zr at 2.66 Å", "Te": "6 Zr at 3.03 Å"}, "lowest_mixture_of_other_formulas": [{"formula": "ZrAs", "space_group": "P6_3/mmc", "share_of_atoms": 0.5, "formation_energy_eV_per_atom": -1.332, "structure_is_from": "the Materials Project"}, {"formula": "ZrTe", "space_group": "P-6m2", "share_of_atoms": 0.5, "formation_energy_eV_per_atom": -1.039, "structure_is_from": "the Materials Project"}], "energy_above_that_mixture_meV_per_atom": -7}, "notes_on_the_results": {"notes": ["Through its 3 As and 3 Te, Zr shares a face with 1 Zr, edges with 9 Zr, and corners with 9 Zr (Zr–As/Te–Zr 135 to 180°).", "The formation energy is relative to ω-Zr (lower in r²SCAN than its usual form), black As (not its usual form) and trigonal Te.", "The relaxed crystal is itself among the listed phases, one built by analogy with a form of Zr₂SbP.", "No lower state came from starting with parallel spins."]}, "run_times": {"relaxation_and_ground_state": ["The learned potential PET-MAD, first guess at the structure, which DFT may not use (8 atoms): 11 s on 4 vCPUs (Intel Xeon).", "r²SCAN single point, 5 runs (8 atoms): from 9 s (243 k-points, light settings) to 17 s (72 k-points, spin-polarised) on 4 vCPUs (AMD EPYC), summing to 69 s.", "r²SCAN relaxation (8 atoms, 243 k-points, 3 steps): 11 s on 4 vCPUs (AMD EPYC).", "r²SCAN relaxation (8 atoms, 576 k-points, 4 steps): 9 s on 16 vCPUs (AMD EPYC).", "r²SCAN single point with band energies (8 atoms, 300 k-points, bands at 108 k-points): 20 s on 4 vCPUs (AMD EPYC).", "r²SCAN single point with density of states (8 atoms, 147 k-points, 1,176-point k-mesh for the density of states): 16 s on 4 vCPUs (AMD EPYC).", "r²SCAN+SOC single point with density of states (8 atoms, 147 k-points, 1,176-point k-mesh for the density of states): 23 s on 16 vCPUs (AMD EPYC).", "Together these used 17 vCPU-minutes."]}}